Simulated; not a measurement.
{"formula": "Mg2In9Sn", "space_group": "P4/mmm", "property": "Bader charges", "method": {"name": "r²SCAN, with Bader's analysis of the density", "program": "our DFT code", "known_error": "In our tests on over 100 crystals, our DFT code's and VASP's mean charges of an element differed by 0.01 e in the median, and by about 0.3 e at most, in perchlorates, where our DFT code's match a calculation with all the electrons."}, "notes": ["Sites are numbered by element in the order of the structure's list, and are given only where an element's atoms differ by 0.05 e or more.", "A Bader charge is not an oxidation state: in a salt it's usually smaller, and in an alloy it also counts how the atoms share the space.", "Our own script averages the atoms' charges, and gives any maximum of the density on a bond between two like atoms of a non-metal or metalloid to those atoms.", "Electrons between the atoms, as in an electride, count as an atom's unless the density has a maximum there.", "The values leave out spin–orbit coupling."], "structure": {"cell": {"a": 4.574, "c": 14.393}, "sites": [["Mg", "2g", 0, 0, 0.3388], ["In", "1c", 0.5, 0.5, 0], ["In", "2e", 0, 0.5, 0.5], ["In", "2h", 0.5, 0.5, 0.3384], ["In", "4i", 0, 0.5, 0.1751], ["Sn", "1a", 0, 0, 0]], "relaxed_in": "r²SCAN", "starting_structure": "a calculated one from the Alexandria database"}, "values": {"mean_charges_e": {"Mg": 1.42, "In": -0.3, "Sn": -0.12}, "charges_of_unlike_sites_e": {"In1": 0.06, "In2": -0.47, "In3": -0.53, "In4": -0.2}, "mean_basin_volumes_Å3": {"Mg": 8.7, "In": 28.4, "Sn": 28.3}}, "ground_state": {"method": "r²SCAN", "program": "our DFT code", "energy_above_hull_meV_per_atom": 59, "magnetic_order": "none"}, "run_times": {"this_property": ["Our DFT code, r²SCAN single point with Bader charges (12 atoms, 288 k-points): 36 s on 4 vCPUs (AMD EPYC)."]}}